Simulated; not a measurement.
{"formula": "Ba8CoTi3Si8O32", "space_group": "P4", "property": "Bader charges", "method": {"name": "r²SCAN+U (U = 2.3 eV on Co and 1.4 eV on Ti), with Bader's analysis of the density", "program": "our DFT code", "known_error": "In our tests on over 100 crystals, our DFT code's and VASP's mean charges of an element differed by 0.01 e in the median, and by about 0.3 e at most, in perchlorates, where our DFT code's match a calculation with all the electrons."}, "notes": ["Sites are numbered by element in the order of the structure's list, and are given only where an element's atoms differ by 0.05 e or more.", "A Bader charge is not an oxidation state: in a salt it's usually smaller, and in an alloy it also counts how the atoms share the space.", "Our own script averages the atoms' charges, and gives any maximum of the density on a bond between two like atoms of a non-metal or metalloid to those atoms.", "The remaining notes are on the crystal's structure and ground state.", "In our tests on oxides, the gap in r²SCAN with a U missed measured ones by 0.5 eV on average, and was about as often too wide as too narrow.", "r²SCAN+U can choose the wrong magnetic order, or give one to a crystal that really has none."], "caution": "The crystal's structure or ground state is in some doubt; see the notes after the results.", "structure": {"cell": {"a": 12.072, "c": 5.23}, "sites": [["Ba", "4d", 0.0771, 0.2507, 0], ["Ba", "4d", 0.2496, 0.5774, 0.0014], ["Co", "1a", 0, 0, 0.5539], ["Ti", "1b", 0.5, 0.5, 0.5434], ["Ti", "2c", 0, 0.5, 0.5394], ["Si", "4d", 0.1208, 0.7527, 0.52], ["Si", "4d", 0.2503, 0.378, 0.5189], ["O", "1a", 0, 0, 0.2268], ["O", "1b", 0.5, 0.5, 0.2201], ["O", "2c", 0, 0.5, 0.2157], ["O", "4d", 0.0647, 0.8591, 0.6595], ["O", "4d", 0.0644, 0.6433, 0.6469], ["O", "4d", 0.1223, 0.7542, 0.2156], ["O", "4d", 0.1426, 0.4359, 0.6491], ["O", "4d", 0.2509, 0.3769, 0.2145], ["O", "4d", 0.2497, 0.7508, 0.6336], ["O", "4d", 0.3581, 0.4339, 0.6527]], "relaxed_in": "r²SCAN+U (U = 2.3 eV on Co and 1.4 eV on Ti)", "starting_structure": "a calculated one from the Materials Project"}, "values": {"mean_charges_e": {"Ba": 1.67, "Co": 1.84, "Ti": 2.33, "Si": 3.31, "O": -1.52}, "charges_of_unlike_sites_e": {"O1": -0.81, "O2": -1.11, "O3": -1.12, "O4": -1.51, "O5": -1.55, "O6": -1.62, "O7": -1.55, "O8": -1.63, "O9": -1.7, "O10": -1.56}, "mean_basin_volumes_Å3": {"Ba": 24.5, "Co": 8.3, "Ti": 7.8, "Si": 2.8, "O": 16.0}}, "ground_state": {"method": "r²SCAN+U", "program": "our DFT code", "energy_above_hull_meV_per_atom": 20, "magnetic_order": "ferromagnetic", "kind_of_order_is_decided_in_this_method": false}, "notes_on_the_results": {"notes": ["The remaining notes are on the crystal's structure and ground state.", "The magnetic order is undecided, since the lowest states are too close to rank with confidence."]}, "run_times": {"this_property": ["Our DFT code, r²SCAN+U single point with Bader charges (52 atoms, 64 k-points, spin-polarised): 4.3 min on 16 vCPUs (AMD EPYC)."]}}